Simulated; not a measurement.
{"material": "amorphous Sc₀.₆Si₀.₄O₁.₇ on GaN", "family": "amorphous insulators on GaN and silicon carbide", "design": {"channel": "GaN", "host": "Sc", "guest": "Si", "share": 0.4, "nitrogen": 0}, "what": "one periodic stack of amorphous Sc₀.₆Si₀.₄O₁.₇ and GaN(0001), with two interfaces", "formula": "Ga120Sc26H18N120O82Si17", "method": "Quenched from the melt with the learned potential PET-MAD, and partly relaxed in r²SCAN with the channel's inner planes held. The barriers use this stack's line-up, HSE06 edges for the channel, and dielectric-dependent PBE0 edges for the vibrating glass. The channel is two mirrored halves, whose backs are capped with hydrogen and face each other across a gap.", "check_against_measurements": {"summary": "Barriers for holes were compared with 18 photoemission values from three groups, mostly of simple oxides on GaN. A change of insulator within one group's values was 0.63 eV off, against 1.03 eV for predicting no change, but among the metal oxides alone it was hardly better than predicting no change. Barriers for electrons failed the same check (1.6 eV off, no better than no change), and oxynitrides, the interface's own dipole and the other properties are unchecked.", "properties": {"barrier for holes": {"bar": "missed, with an error in a change of 0.63 eV, where 0.5 was allowed and predicting no change gives 1.03", "least_change_taken_as_resolved": "0.65 eV"}}, "failed": {"barrier for electrons": "an error in a change of 1.63 eV, against a bar of 0.50 and 1.60 for predicting no change"}}, "known_limit": "Against 12 measured cases on GaN and SiC, ten of this method's conduction edges were within about 0.8 eV, as often high as low. MgO's was about 3 eV too low, and that of an oxide of Al and Ti 1.5 eV too high. So a change in the barrier for electrons between insulators was no better than predicting none.", "caveats": ["By our own rule, a cell is partly crystallised if its cations' strongest Bragg peak is over half a perfect crystal's. Glassy ones have 0.15 to 0.4 of it, and some lie between.", "The hybrid's gaps of these glasses can miss those of real films by about 2 eV either way. Silica's is 9.9 eV against a measured 8.9 (Afanas'ev and Stesmans, 2000), and MgO's barriers on GaN are 2.3 eV for holes and 0.1 for electrons, against a measured 1.2 and 2.8 (Supardan and colleagues, 2019)."], "quench_ps": 13.8, "partly_crystallised": false, "strongest_bragg_peak_of_the_cations": 0.212, "barriers_ev": {"electrons": 3.442, "holes": 0.448}, "r2scan_gap_at_one_k_point_ev": 1.607, "largest_force_left_ev_angstrom": 0.079, "structure_from_learned_potential": {"lattice_angstrom": [[9.567, 5.524, 0.0], [-9.567, 5.524, 0.0], [0.0, 0.0, 46.725]], "sites_fractional": [["Ga", 0.9994, 0.496, 0.5961], ["Ga", 0.1644, 0.8333, 0.6], ["Ga", 0.9996, 0.9946, 0.6012], ["Ga", 0.1699, 0.3351, 0.6036], ["Ga", 0.3395, 0.6646, 0.6003], ["Ga", 0.3408, 0.1639, 0.6016], ["Ga", 0.4987, 0.4962, 0.5983], ["Ga", 0.6669, 0.8295, 0.6004], ["Ga", 0.498, 0.9963, 0.598], ["Ga", 0.6685, 0.3303, 0.6], ["Ga", 0.8312, 0.6641, 0.5991], ["Ga", 0.8281, 0.1599, 0.6012], ["N", 0.1684, 0.6646, 0.5887], ["N", 0.331, 0.9949, 0.5855], ["N", 0.17, 0.167, 0.5898], ["N", 0.3292, 0.4962, 0.5861], ["N", 0.5018, 0.8305, 0.5854], ["N", 0.5045, 0.3312, 0.5858], ["N", 0.663, 0.6644, 0.5856], ["N", 0.8344, 0.9978, 0.5876], ["N", 0.6653, 0.1635, 0.5861], ["N", 0.8348, 0.4962, 0.586], ["N", 0.9991, 0.8302, 0.5855], ["N", 0.9997, 0.3282, 0.588], ["Ga", 0.1682, 0.6678, 0.5449], ["Ga", 0.3331, 0.9999, 0.5445], ["Ga", 0.1676, 0.1671, 0.5463], ["Ga", 0.3323, 0.4992, 0.5448], ["Ga", 0.5007, 0.8328, 0.5444], ["Ga", 0.5005, 0.3326, 0.5446], ["Ga", 0.6658, 0.6667, 0.5444], ["Ga", 0.8334, 0.9993, 0.5454], ["Ga", 0.6665, 0.1665, 0.5446], ["Ga", 0.8324, 0.4995, 0.5442], ["Ga", 1.0, 0.8333, 0.5446], ["Ga", 0.0004, 0.3314, 0.5451], ["N", 0.0, 0.5, 0.5312], ["N", 0.1667, 0.8333, 0.5312], ["N", 0.0, 0.0, 0.5312], ["N", 0.1667, 0.3333, 0.5312], ["N", 0.3333, 0.6667, 0.5312], ["N", 0.3333, 0.1667, 0.5312], ["N", 0.5, 0.5, 0.5312], ["N", 0.6667, 0.8333, 0.5312], ["N", 0.5, 0.0, 0.5312], ["N", 0.6667, 0.3333, 0.5312], ["N", 0.8333, 0.6667, 0.5312], ["N", 0.8333, 0.1667, 0.5312], ["Ga", 0.0, 0.5, 0.4893], ["Ga", 0.1667, 0.8333, 0.4893], ["Ga", 0.0, 0.0, 0.4893], ["Ga", 0.1667, 0.3333, 0.4893], ["Ga", 0.3333, 0.6667, 0.4893], ["Ga", 0.3333, 0.1667, 0.4893], ["Ga", 0.5, 0.5, 0.4893], ["Ga", 0.6667, 0.8333, 0.4893], ["Ga", 0.5, 0.0, 0.4893], ["Ga", 0.6667, 0.3333, 0.4893], ["Ga", 0.8333, 0.6667, 0.4893], ["Ga", 0.8333, 0.1667, 0.4893], ["N", 0.1667, 0.6667, 0.4756], ["N", 0.3333, 1.0, 0.4756], ["N", 0.1667, 0.1667, 0.4756], ["N", 0.3333, 0.5, 0.4756], ["N", 0.5, 0.8333, 0.4756], ["N", 0.5, 0.3333, 0.4756], ["N", 0.6667, 0.6667, 0.4756], ["N", 0.8333, 1.0, 0.4756], ["N", 0.6667, 0.1667, 0.4756], ["N", 0.8333, 0.5, 0.4756], ["N", 0.0, 0.8333, 0.4756], ["N", 1.0, 0.3333, 0.4756], ["Ga", 0.1667, 0.6667, 0.4337], ["Ga", 0.3333, 1.0, 0.4337], ["Ga", 0.1667, 0.1667, 0.4337], ["Ga", 0.3333, 0.5, 0.4337], ["Ga", 0.5, 0.8333, 0.4337], ["Ga", 0.5, 0.3333, 0.4337], ["Ga", 0.6667, 0.6667, 0.4337], ["Ga", 0.8333, 1.0, 0.4337], ["Ga", 0.6667, 0.1667, 0.4337], ["Ga", 0.8333, 0.5, 0.4337], ["Ga", 0.0, 0.8333, 0.4337], ["Ga", 1.0, 0.3333, 0.4337], ["N", 0.0, 0.5, 0.42], ["N", 0.1667, 0.8333, 0.42], ["N", 0.0, 0.0, 0.42], ["N", 0.1667, 0.3333, 0.42], ["N", 0.3333, 0.6667, 0.42], ["N", 0.3333, 0.1667, 0.42], ["N", 0.5, 0.5, 0.42], ["N", 0.6667, 0.8333, 0.42], ["N", 0.5, 0.0, 0.42], ["N", 0.6667, 0.3333, 0.42], ["N", 0.8333, 0.6667, 0.42], ["N", 0.8333, 0.1667, 0.42], ["Ga", 0.0, 0.5, 0.3781], ["Ga", 0.1667, 0.8333, 0.3781], ["Ga", 0.0, 0.0, 0.3781], ["Ga", 0.1667, 0.3333, 0.3781], ["Ga", 0.3333, 0.6667, 0.3781], ["Ga", 0.3333, 0.1667, 0.3781], ["Ga", 0.5, 0.5, 0.3781], ["Ga", 0.6667, 0.8333, 0.3781], ["Ga", 0.5, 0.0, 0.3781], ["Ga", 0.6667, 0.3333, 0.3781], ["Ga", 0.8333, 0.6667, 0.3781], ["Ga", 0.8333, 0.1667, 0.3781], ["N", 0.1667, 0.6667, 0.3644], ["N", 0.3333, 1.0, 0.3644], ["N", 0.1667, 0.1667, 0.3644], ["N", 0.3333, 0.5, 0.3644], ["N", 0.5, 0.8333, 0.3644], ["N", 0.5, 0.3333, 0.3644], ["N", 0.6667, 0.6667, 0.3644], ["N", 0.8333, 1.0, 0.3644], ["N", 0.6667, 0.1667, 0.3644], ["N", 0.8333, 0.5, 0.3644], ["N", 0.0, 0.8333, 0.3644], ["N", 1.0, 0.3333, 0.3644], ["H", 0.3333, 1.0, 0.3426], ["H", 0.1667, 0.1667, 0.3426], ["H", 0.3333, 0.5, 0.3426], ["H", 0.5, 0.8333, 0.3426], ["H", 0.6667, 0.6667, 0.3426], ["H", 0.6667, 0.1667, 0.3426], ["H", 0.8333, 0.5, 0.3426], ["H", 0.0, 0.8333, 0.3426], ["H", 1.0, 0.3333, 0.3426], ["Ga", 0.9957, 0.4985, 0.998], ["Ga", 0.1604, 0.8256, 0.9985], ["Ga", 0.9975, 0.9969, 0.0018], ["Ga", 0.1627, 0.3285, 0.0077], ["Ga", 0.3382, 0.6685, 0.0011], ["Ga", 0.3306, 0.158, 0.9998], ["Ga", 0.4924, 0.4919, 0.9988], ["Ga", 0.6634, 0.8327, 0.0029], ["Ga", 0.4954, 0.9954, 0.9991], ["Ga", 0.6656, 0.3302, 0.9993], ["Ga", 0.8285, 0.6638, 0.9984], ["Ga", 0.8288, 0.1637, 0.0022], ["N", 0.1656, 0.6606, 0.0125], ["N", 0.327, 0.9917, 0.0138], ["N", 0.167, 0.1636, 0.0142], ["N", 0.3301, 0.4956, 0.0142], ["N", 0.4995, 0.8347, 0.0156], ["N", 0.497, 0.3294, 0.0127], ["N", 0.659, 0.6601, 0.0126], ["N", 0.8326, 0.0, 0.0159], ["N", 0.6625, 0.1635, 0.0138], ["N", 0.8302, 0.4986, 0.0132], ["N", 0.9956, 0.829, 0.0135], ["N", 0.9969, 0.3326, 0.0136], ["Ga", 0.1664, 0.6662, 0.0549], ["Ga", 0.3325, 0.9981, 0.0553], ["Ga", 0.1673, 0.1646, 0.0566], ["Ga", 0.3352, 0.5014, 0.0565], ["Ga", 0.5002, 0.8346, 0.0564], ["Ga", 0.5, 0.3329, 0.055], ["Ga", 0.6662, 0.6655, 0.0551], ["Ga", 0.8334, 0.0001, 0.0567], ["Ga", 0.665, 0.1659, 0.0556], ["Ga", 0.8327, 0.5, 0.055], ["Ga", 0.9996, 0.832, 0.0553], ["Ga", 0.998, 0.334, 0.0564], ["N", 0.0, 0.5, 0.0693], ["N", 0.1667, 0.8333, 0.0693], ["N", 0.0, 0.0, 0.0693], ["N", 0.1667, 0.3333, 0.0693], ["N", 0.3333, 0.6667, 0.0693], ["N", 0.3333, 0.1667, 0.0693], ["N", 0.5, 0.5, 0.0693], ["N", 0.6667, 0.8333, 0.0693], ["N", 0.5, 0.0, 0.0693], ["N", 0.6667, 0.3333, 0.0693], ["N", 0.8333, 0.6667, 0.0693], ["N", 0.8333, 0.1667, 0.0693], ["Ga", 0.0, 0.5, 0.1112], ["Ga", 0.1667, 0.8333, 0.1112], ["Ga", 0.0, 0.0, 0.1112], ["Ga", 0.1667, 0.3333, 0.1112], ["Ga", 0.3333, 0.6667, 0.1112], ["Ga", 0.3333, 0.1667, 0.1112], ["Ga", 0.5, 0.5, 0.1112], ["Ga", 0.6667, 0.8333, 0.1112], ["Ga", 0.5, 0.0, 0.1112], ["Ga", 0.6667, 0.3333, 0.1112], ["Ga", 0.8333, 0.6667, 0.1112], ["Ga", 0.8333, 0.1667, 0.1112], ["N", 0.1667, 0.6667, 0.1249], ["N", 0.3333, 1.0, 0.1249], ["N", 0.1667, 0.1667, 0.1249], ["N", 0.3333, 0.5, 0.1249], ["N", 0.5, 0.8333, 0.1249], ["N", 0.5, 0.3333, 0.1249], ["N", 0.6667, 0.6667, 0.1249], ["N", 0.8333, 1.0, 0.1249], ["N", 0.6667, 0.1667, 0.1249], ["N", 0.8333, 0.5, 0.1249], ["N", 0.0, 0.8333, 0.1249], ["N", 1.0, 0.3333, 0.1249], ["Ga", 0.1667, 0.6667, 0.1668], ["Ga", 0.3333, 1.0, 0.1668], ["Ga", 0.1667, 0.1667, 0.1668], ["Ga", 0.3333, 0.5, 0.1668], ["Ga", 0.5, 0.8333, 0.1668], ["Ga", 0.5, 0.3333, 0.1668], ["Ga", 0.6667, 0.6667, 0.1668], ["Ga", 0.8333, 1.0, 0.1668], ["Ga", 0.6667, 0.1667, 0.1668], ["Ga", 0.8333, 0.5, 0.1668], ["Ga", 0.0, 0.8333, 0.1668], ["Ga", 1.0, 0.3333, 0.1668], ["N", 0.0, 0.5, 0.1805], ["N", 0.1667, 0.8333, 0.1805], ["N", 0.0, 0.0, 0.1805], ["N", 0.1667, 0.3333, 0.1805], ["N", 0.3333, 0.6667, 0.1805], ["N", 0.3333, 0.1667, 0.1805], ["N", 0.5, 0.5, 0.1805], ["N", 0.6667, 0.8333, 0.1805], ["N", 0.5, 0.0, 0.1805], ["N", 0.6667, 0.3333, 0.1805], ["N", 0.8333, 0.6667, 0.1805], ["N", 0.8333, 0.1667, 0.1805], ["Ga", 0.0, 0.5, 0.2223], ["Ga", 0.1667, 0.8333, 0.2223], ["Ga", 0.0, 0.0, 0.2223], ["Ga", 0.1667, 0.3333, 0.2223], ["Ga", 0.3333, 0.6667, 0.2223], ["Ga", 0.3333, 0.1667, 0.2223], ["Ga", 0.5, 0.5, 0.2223], ["Ga", 0.6667, 0.8333, 0.2223], ["Ga", 0.5, 0.0, 0.2223], ["Ga", 0.6667, 0.3333, 0.2223], ["Ga", 0.8333, 0.6667, 0.2223], ["Ga", 0.8333, 0.1667, 0.2223], ["N", 0.1667, 0.6667, 0.236], ["N", 0.3333, 1.0, 0.236], ["N", 0.1667, 0.1667, 0.236], ["N", 0.3333, 0.5, 0.236], ["N", 0.5, 0.8333, 0.236], ["N", 0.5, 0.3333, 0.236], ["N", 0.6667, 0.6667, 0.236], ["N", 0.8333, 1.0, 0.236], ["N", 0.6667, 0.1667, 0.236], ["N", 0.8333, 0.5, 0.236], ["N", 0.0, 0.8333, 0.236], ["N", 1.0, 0.3333, 0.236], ["H", 0.3333, 1.0, 0.2579], ["H", 0.1667, 0.1667, 0.2579], ["H", 0.3333, 0.5, 0.2579], ["H", 0.5, 0.8333, 0.2579], ["H", 0.6667, 0.6667, 0.2579], ["H", 0.6667, 0.1667, 0.2579], ["H", 0.8333, 0.5, 0.2579], ["H", 0.0, 0.8333, 0.2579], ["H", 1.0, 0.3333, 0.2579], ["Sc", 0.4901, 0.2767, 0.9381], ["Sc", 0.9159, 0.4546, 0.8754], ["O", 0.3667, 0.3405, 0.6884], ["O", 0.9561, 0.8108, 0.7526], ["O", 0.2359, 0.1917, 0.7872], ["O", 0.1405, 0.3149, 0.7497], ["O", 0.6469, 0.7418, 0.8025], ["O", 0.0931, 0.7241, 0.7892], ["O", 0.4797, 0.97, 0.9607], ["O", 0.3656, 0.4771, 0.7811], ["Sc", 0.1249, 0.9478, 0.7769], ["Sc", 0.8243, 0.3243, 0.9343], ["O", 0.5492, 0.2414, 0.8046], ["O", 0.8038, 0.2939, 0.7889], ["O", 0.0297, 0.5778, 0.8425], ["O", 0.0763, 0.6406, 0.7333], ["O", 0.4622, 0.1281, 0.9131], ["O", 0.4489, 0.4544, 0.9577], ["O", 0.8032, 0.6454, 0.636], ["Si", 0.0321, 0.9074, 0.8854], ["O", 0.2416, 0.8292, 0.6955], ["Sc", 0.6806, 0.0255, 0.7614], ["O", 0.0575, 0.485, 0.781], ["O", 0.988, 0.0269, 0.9636], ["O", 0.4554, 0.62, 0.7093], ["O", 0.2252, 0.986, 0.7398], ["Si", 0.7941, 0.2845, 0.6564], ["O", 0.4742, 0.1613, 0.6939], ["O", 0.477, 0.2074, 0.8548], ["Si", 0.0216, 0.2091, 0.7235], ["Sc", 0.6688, 0.3301, 0.7692], ["O", 0.9842, 0.9588, 0.6398], ["O", 0.6916, 0.3316, 0.6404], ["O", 0.6504, 0.1255, 0.8483], ["O", 0.8384, 0.1598, 0.9613], ["O", 0.9649, 0.4821, 0.9593], ["Sc", 0.3779, 0.5089, 0.6685], ["O", 0.6205, 0.9963, 0.8988], ["O", 0.384, 0.6773, 0.6394], ["O", 0.91, 0.7684, 0.905], ["Si", 0.3832, 0.7332, 0.849], ["O", 0.5675, 0.8328, 0.7452], ["O", 0.4888, 0.9554, 0.6367], ["O", 0.1707, 0.3746, 0.6431], ["O", 0.1977, 0.026, 0.6774], ["Si", 0.8501, 0.0234, 0.9521], ["O", 0.556, 0.6768, 0.9225], ["O", 0.8816, 0.1835, 0.7395], ["Sc", 0.7918, 0.7175, 0.7766], ["O", 0.5518, 0.799, 0.8501], ["O", 0.0237, 0.2043, 0.8166], ["O", 0.6504, 0.8281, 0.6411], ["Sc", 0.3589, 0.9798, 0.6678], ["O", 0.3111, 0.6163, 0.8741], ["O", 0.4229, 0.6793, 0.9665], ["Si", 0.6075, 0.7471, 0.7225], ["O", 0.3457, 0.8559, 0.8571], ["Si", 0.5089, 0.8308, 0.6516], ["Sc", 0.3011, 0.7061, 0.7111], ["Sc", 0.543, 0.8762, 0.9327], ["O", 0.6568, 0.3092, 0.9599], ["O", 0.9643, 0.7937, 0.6816], ["Sc", 0.1635, 0.7885, 0.8325], ["O", 0.7632, 0.3956, 0.8425], ["O", 0.4522, 0.447, 0.6354], ["O", 0.2096, 0.535, 0.6848], ["Sc", 0.9765, 0.6491, 0.9327], ["O", 0.1647, 0.8551, 0.6392], ["O", 0.3819, 0.3086, 0.7432], ["Si", 0.62, 0.2251, 0.7121], ["Si", 0.6444, 0.8661, 0.821], ["O", 0.2759, 0.5194, 0.9249], ["O", 0.6452, 0.6478, 0.7437], ["O", 0.8141, 0.9696, 0.9198], ["O", 0.7074, 0.8786, 0.9644], ["O", 0.957, 0.4193, 0.656], ["Sc", 0.3479, 0.1679, 0.8189], ["Sc", 0.7636, 0.759, 0.9297], ["O", 0.3981, 0.1559, 0.6377], ["Si", 0.2513, 0.6312, 0.9047], ["Sc", 0.9124, 0.4994, 0.8078], ["Sc", 0.4384, 0.683, 0.7826], ["O", 0.796, 0.9774, 0.8358], ["O", 0.0698, 0.0973, 0.7197], ["Sc", 0.9715, 0.2723, 0.78], ["O", 0.3431, 0.7906, 0.9176], ["O", 0.7743, 0.5304, 0.7848], ["Sc", 0.7635, 0.7337, 0.6672], ["O", 0.1382, 0.8009, 0.9597], ["O", 0.6094, 0.1446, 0.7419], ["Si", 0.1308, 0.6369, 0.7653], ["O", 0.8045, 0.1633, 0.6398], ["O", 0.026, 0.2791, 0.6927], ["O", 0.9676, 0.9227, 0.8048], ["O", 0.0899, 0.5919, 0.9041], ["Sc", 0.5322, 0.4693, 0.719], ["O", 0.1677, 0.9558, 0.9066], ["O", 0.8229, 0.6683, 0.959], ["O", 0.3337, 0.1387, 0.961], ["Si", 0.6225, 0.2471, 0.8364], ["Sc", 0.5103, 0.3353, 0.6596], ["Si", 0.085, 0.4004, 0.6689], ["Sc", 0.0731, 0.8129, 0.7187], ["Si", 0.9247, 0.0392, 0.8112], ["O", 0.2587, 0.9779, 0.8108], ["Sc", 0.823, 0.0714, 0.8801], ["O", 0.326, 0.6792, 0.8175], ["O", 0.4749, 0.8502, 0.6839], ["O", 0.8832, 0.2706, 0.8953], ["Si", 0.4216, 0.5732, 0.9421], ["Si", 0.072, 0.9063, 0.6585], ["O", 0.2946, 0.6927, 0.7573], ["Sc", 0.4903, 0.0393, 0.8767], ["O", 0.9796, 0.0179, 0.8787], ["O", 0.8439, 0.0415, 0.7822], ["O", 0.6172, 0.5403, 0.6807], ["O", 0.7267, 0.8328, 0.7002], ["Sc", 0.2956, 0.9582, 0.9352], ["O", 0.8194, 0.472, 0.9112], ["O", 0.6538, 0.3764, 0.7256], ["O", 0.5741, 0.9245, 0.7985], ["Sc", 0.2663, 0.1449, 0.7128], ["O", 0.061, 0.8436, 0.8571], ["O", 0.7384, 0.2428, 0.6891], ["Si", 0.2822, 0.3272, 0.7663]]}, "structure_after_r2scan": {"lattice_angstrom": [[9.567, 5.524, 0.0], [-9.567, 5.524, 0.0], [0.0, 0.0, 46.725]], "sites_fractional": [["Ga", 0.0003, 0.4989, 0.5973], ["Ga", 0.1651, 0.8377, 0.6006], ["Ga", 0.0008, 0.9985, 0.6013], ["Ga", 0.1706, 0.3387, 0.604], ["Ga", 0.3412, 0.6683, 0.6003], ["Ga", 0.3418, 0.1678, 0.6019], ["Ga", 0.4988, 0.4989, 0.5985], ["Ga", 0.6678, 0.833, 0.6005], ["Ga", 0.4984, 0.9996, 0.5978], ["Ga", 0.6689, 0.3334, 0.6002], ["Ga", 0.8316, 0.6674, 0.5995], ["Ga", 0.8287, 0.1638, 0.6018], ["N", 0.1693, 0.6682, 0.5891], ["N", 0.3317, 0.9984, 0.5856], ["N", 0.1711, 0.1708, 0.5897], ["N", 0.3297, 0.4992, 0.5862], ["N", 0.503, 0.8341, 0.5853], ["N", 0.5055, 0.3346, 0.5858], ["N", 0.6632, 0.6674, 0.5857], ["N", 0.8352, 0.0017, 0.5878], ["N", 0.6662, 0.1668, 0.5862], ["N", 0.836, 0.4997, 0.5864], ["N", 0.0001, 0.8338, 0.5857], ["N", 0.0002, 0.3312, 0.5882], ["Ga", 0.1681, 0.6681, 0.5453], ["Ga", 0.333, 0.0003, 0.5447], ["Ga", 0.1679, 0.1678, 0.5466], ["Ga", 0.3323, 0.4994, 0.545], ["Ga", 0.5009, 0.8333, 0.5444], ["Ga", 0.5007, 0.3331, 0.5448], ["Ga", 0.6658, 0.6671, 0.5447], ["Ga", 0.8335, 1.0, 0.5456], ["Ga", 0.6668, 0.167, 0.5448], ["Ga", 0.8328, 0.5, 0.5446], ["Ga", 0.0001, 0.8338, 0.5448], ["Ga", 0.0004, 0.3319, 0.5455], ["N", 0.0, 0.5, 0.5312], ["N", 0.1667, 0.8333, 0.5312], ["N", 0.0, 0.0, 0.5312], ["N", 0.1667, 0.3333, 0.5312], ["N", 0.3333, 0.6667, 0.5312], ["N", 0.3333, 0.1667, 0.5312], ["N", 0.5, 0.5, 0.5312], ["N", 0.6667, 0.8333, 0.5312], ["N", 0.5, 0.0, 0.5312], ["N", 0.6667, 0.3333, 0.5312], ["N", 0.8333, 0.6667, 0.5312], ["N", 0.8333, 0.1667, 0.5312], ["Ga", 0.0, 0.5, 0.4893], ["Ga", 0.1667, 0.8333, 0.4893], ["Ga", 0.0, 0.0, 0.4893], ["Ga", 0.1667, 0.3333, 0.4893], ["Ga", 0.3333, 0.6667, 0.4893], ["Ga", 0.3333, 0.1667, 0.4893], ["Ga", 0.5, 0.5, 0.4893], ["Ga", 0.6667, 0.8333, 0.4893], ["Ga", 0.5, 0.0, 0.4893], ["Ga", 0.6667, 0.3333, 0.4893], ["Ga", 0.8333, 0.6667, 0.4893], ["Ga", 0.8333, 0.1667, 0.4893], ["N", 0.1667, 0.6667, 0.4756], ["N", 0.3333, 1.0, 0.4756], ["N", 0.1667, 0.1667, 0.4756], ["N", 0.3333, 0.5, 0.4756], ["N", 0.5, 0.8333, 0.4756], ["N", 0.5, 0.3333, 0.4756], ["N", 0.6667, 0.6667, 0.4756], ["N", 0.8333, 1.0, 0.4756], ["N", 0.6667, 0.1667, 0.4756], ["N", 0.8333, 0.5, 0.4756], ["N", 0.0, 0.8333, 0.4756], ["N", 1.0, 0.3333, 0.4756], ["Ga", 0.1667, 0.6667, 0.4337], ["Ga", 0.3333, 1.0, 0.4337], ["Ga", 0.1667, 0.1667, 0.4337], ["Ga", 0.3333, 0.5, 0.4337], ["Ga", 0.5, 0.8333, 0.4337], ["Ga", 0.5, 0.3333, 0.4337], ["Ga", 0.6667, 0.6667, 0.4337], ["Ga", 0.8333, 1.0, 0.4337], ["Ga", 0.6667, 0.1667, 0.4337], ["Ga", 0.8333, 0.5, 0.4337], ["Ga", 0.0, 0.8333, 0.4337], ["Ga", 1.0, 0.3333, 0.4337], ["N", 0.0, 0.5, 0.42], ["N", 0.1667, 0.8333, 0.42], ["N", 0.0, 0.0, 0.42], ["N", 0.1667, 0.3333, 0.42], ["N", 0.3333, 0.6667, 0.42], ["N", 0.3333, 0.1667, 0.42], ["N", 0.5, 0.5, 0.42], ["N", 0.6667, 0.8333, 0.42], ["N", 0.5, 0.0, 0.42], ["N", 0.6667, 0.3333, 0.42], ["N", 0.8333, 0.6667, 0.42], ["N", 0.8333, 0.1667, 0.42], ["Ga", 0.0, 0.5, 0.3781], ["Ga", 0.1667, 0.8333, 0.3781], ["Ga", 0.0, 0.0, 0.3781], ["Ga", 0.1667, 0.3333, 0.3781], ["Ga", 0.3333, 0.6667, 0.3781], ["Ga", 0.3333, 0.1667, 0.3781], ["Ga", 0.5, 0.5, 0.3781], ["Ga", 0.6667, 0.8333, 0.3781], ["Ga", 0.5, 0.0, 0.3781], ["Ga", 0.6667, 0.3333, 0.3781], ["Ga", 0.8333, 0.6667, 0.3781], ["Ga", 0.8333, 0.1667, 0.3781], ["N", 0.1667, 0.6667, 0.3644], ["N", 0.3333, 1.0, 0.3644], ["N", 0.1667, 0.1667, 0.3644], ["N", 0.3333, 0.5, 0.3644], ["N", 0.5, 0.8333, 0.3644], ["N", 0.5, 0.3333, 0.3644], ["N", 0.6667, 0.6667, 0.3644], ["N", 0.8333, 1.0, 0.3644], ["N", 0.6667, 0.1667, 0.3644], ["N", 0.8333, 0.5, 0.3644], ["N", 0.0, 0.8333, 0.3644], ["N", 1.0, 0.3333, 0.3644], ["H", 0.3333, 1.0, 0.3426], ["H", 0.1667, 0.1667, 0.3426], ["H", 0.3333, 0.5, 0.3426], ["H", 0.5, 0.8333, 0.3426], ["H", 0.6667, 0.6667, 0.3426], ["H", 0.6667, 0.1667, 0.3426], ["H", 0.8333, 0.5, 0.3426], ["H", 0.0, 0.8333, 0.3426], ["H", 1.0, 0.3333, 0.3426], ["Ga", 0.9982, 0.5017, 0.9978], ["Ga", 0.1634, 0.8292, 0.9983], ["Ga", 0.9993, 0.9993, 0.0014], ["Ga", 0.1646, 0.3308, 0.0071], ["Ga", 0.3404, 0.6712, 0.001], ["Ga", 0.3337, 0.1614, 0.9996], ["Ga", 0.4948, 0.4952, 0.9985], ["Ga", 0.6645, 0.8347, 0.0026], ["Ga", 0.498, 0.9983, 0.9989], ["Ga", 0.6681, 0.3334, 0.999], ["Ga", 0.8308, 0.6666, 0.9982], ["Ga", 0.8305, 0.1663, 0.0019], ["N", 0.1681, 0.6636, 0.0125], ["N", 0.3298, 0.9948, 0.0137], ["N", 0.1689, 0.1658, 0.0141], ["N", 0.332, 0.4976, 0.0141], ["N", 0.5015, 0.8373, 0.0157], ["N", 0.4995, 0.3329, 0.0128], ["N", 0.6612, 0.6628, 0.0126], ["N", 0.8346, 0.0027, 0.0158], ["N", 0.6649, 0.1666, 0.0137], ["N", 0.8327, 0.5015, 0.0132], ["N", 0.9979, 0.8318, 0.0134], ["N", 0.9988, 0.3348, 0.0135], ["Ga", 0.1666, 0.6666, 0.0547], ["Ga", 0.3329, 0.9984, 0.0551], ["Ga", 0.1674, 0.1649, 0.0563], ["Ga", 0.3353, 0.5016, 0.0563], ["Ga", 0.5005, 0.8351, 0.0563], ["Ga", 0.5004, 0.3335, 0.0548], ["Ga", 0.6664, 0.6657, 0.0549], ["Ga", 0.8335, 0.0004, 0.0565], ["Ga", 0.6652, 0.1662, 0.0553], ["Ga", 0.8329, 0.5004, 0.0548], ["Ga", 0.9998, 0.8323, 0.0551], ["Ga", 0.9982, 0.3342, 0.0561], ["N", 0.0, 0.5, 0.0693], ["N", 0.1667, 0.8333, 0.0693], ["N", 0.0, 0.0, 0.0693], ["N", 0.1667, 0.3333, 0.0693], ["N", 0.3333, 0.6667, 0.0693], ["N", 0.3333, 0.1667, 0.0693], ["N", 0.5, 0.5, 0.0693], ["N", 0.6667, 0.8333, 0.0693], ["N", 0.5, 0.0, 0.0693], ["N", 0.6667, 0.3333, 0.0693], ["N", 0.8333, 0.6667, 0.0693], ["N", 0.8333, 0.1667, 0.0693], ["Ga", 0.0, 0.5, 0.1112], ["Ga", 0.1667, 0.8333, 0.1112], ["Ga", 0.0, 0.0, 0.1112], ["Ga", 0.1667, 0.3333, 0.1112], ["Ga", 0.3333, 0.6667, 0.1112], ["Ga", 0.3333, 0.1667, 0.1112], ["Ga", 0.5, 0.5, 0.1112], ["Ga", 0.6667, 0.8333, 0.1112], ["Ga", 0.5, 0.0, 0.1112], ["Ga", 0.6667, 0.3333, 0.1112], ["Ga", 0.8333, 0.6667, 0.1112], ["Ga", 0.8333, 0.1667, 0.1112], ["N", 0.1667, 0.6667, 0.1249], ["N", 0.3333, 1.0, 0.1249], ["N", 0.1667, 0.1667, 0.1249], ["N", 0.3333, 0.5, 0.1249], ["N", 0.5, 0.8333, 0.1249], ["N", 0.5, 0.3333, 0.1249], ["N", 0.6667, 0.6667, 0.1249], ["N", 0.8333, 1.0, 0.1249], ["N", 0.6667, 0.1667, 0.1249], ["N", 0.8333, 0.5, 0.1249], ["N", 0.0, 0.8333, 0.1249], ["N", 1.0, 0.3333, 0.1249], ["Ga", 0.1667, 0.6667, 0.1668], ["Ga", 0.3333, 1.0, 0.1668], ["Ga", 0.1667, 0.1667, 0.1668], ["Ga", 0.3333, 0.5, 0.1668], ["Ga", 0.5, 0.8333, 0.1668], ["Ga", 0.5, 0.3333, 0.1668], ["Ga", 0.6667, 0.6667, 0.1668], ["Ga", 0.8333, 1.0, 0.1668], ["Ga", 0.6667, 0.1667, 0.1668], ["Ga", 0.8333, 0.5, 0.1668], ["Ga", 0.0, 0.8333, 0.1668], ["Ga", 1.0, 0.3333, 0.1668], ["N", 0.0, 0.5, 0.1805], ["N", 0.1667, 0.8333, 0.1805], ["N", 0.0, 0.0, 0.1805], ["N", 0.1667, 0.3333, 0.1805], ["N", 0.3333, 0.6667, 0.1805], ["N", 0.3333, 0.1667, 0.1805], ["N", 0.5, 0.5, 0.1805], ["N", 0.6667, 0.8333, 0.1805], ["N", 0.5, 0.0, 0.1805], ["N", 0.6667, 0.3333, 0.1805], ["N", 0.8333, 0.6667, 0.1805], ["N", 0.8333, 0.1667, 0.1805], ["Ga", 0.0, 0.5, 0.2223], ["Ga", 0.1667, 0.8333, 0.2223], ["Ga", 0.0, 0.0, 0.2223], ["Ga", 0.1667, 0.3333, 0.2223], ["Ga", 0.3333, 0.6667, 0.2223], ["Ga", 0.3333, 0.1667, 0.2223], ["Ga", 0.5, 0.5, 0.2223], ["Ga", 0.6667, 0.8333, 0.2223], ["Ga", 0.5, 0.0, 0.2223], ["Ga", 0.6667, 0.3333, 0.2223], ["Ga", 0.8333, 0.6667, 0.2223], ["Ga", 0.8333, 0.1667, 0.2223], ["N", 0.1667, 0.6667, 0.236], ["N", 0.3333, 1.0, 0.236], ["N", 0.1667, 0.1667, 0.236], ["N", 0.3333, 0.5, 0.236], ["N", 0.5, 0.8333, 0.236], ["N", 0.5, 0.3333, 0.236], ["N", 0.6667, 0.6667, 0.236], ["N", 0.8333, 1.0, 0.236], ["N", 0.6667, 0.1667, 0.236], ["N", 0.8333, 0.5, 0.236], ["N", 0.0, 0.8333, 0.236], ["N", 1.0, 0.3333, 0.236], ["H", 0.3333, 1.0, 0.2579], ["H", 0.1667, 0.1667, 0.2579], ["H", 0.3333, 0.5, 0.2579], ["H", 0.5, 0.8333, 0.2579], ["H", 0.6667, 0.6667, 0.2579], ["H", 0.6667, 0.1667, 0.2579], ["H", 0.8333, 0.5, 0.2579], ["H", 0.0, 0.8333, 0.2579], ["H", 1.0, 0.3333, 0.2579], ["Sc", 0.4949, 0.2861, 0.9379], ["Sc", 0.9244, 0.4698, 0.8754], ["O", 0.3705, 0.3533, 0.689], ["O", 0.9629, 0.8294, 0.7531], ["O", 0.2432, 0.2107, 0.7881], ["O", 0.1462, 0.3324, 0.7509], ["O", 0.6523, 0.7578, 0.8035], ["O", 0.102, 0.7448, 0.7897], ["O", 0.4884, 0.9788, 0.9605], ["O", 0.3745, 0.4968, 0.7812], ["Sc", 0.1329, 0.9651, 0.7776], ["Sc", 0.8287, 0.332, 0.9338], ["O", 0.5547, 0.2654, 0.8055], ["O", 0.8084, 0.3111, 0.7896], ["O", 0.037, 0.5972, 0.8432], ["O", 0.0835, 0.6561, 0.7341], ["O", 0.4706, 0.1396, 0.9134], ["O", 0.4555, 0.4626, 0.9574], ["O", 0.8053, 0.6597, 0.6363], ["Si", 0.0431, 0.9247, 0.8869], ["O", 0.2435, 0.8404, 0.6956], ["Sc", 0.6859, 0.0453, 0.7633], ["O", 0.0639, 0.5036, 0.7819], ["O", 0.9901, 0.0293, 0.9632], ["O", 0.4584, 0.6359, 0.7111], ["O", 0.2303, 0.0014, 0.7402], ["Si", 0.7976, 0.2964, 0.6568], ["O", 0.4802, 0.1749, 0.6941], ["O", 0.4842, 0.2257, 0.8559], ["Si", 0.0273, 0.2281, 0.7248], ["Sc", 0.6736, 0.3486, 0.7699], ["O", 0.9892, 0.9721, 0.6401], ["O", 0.6941, 0.3421, 0.6405], ["O", 0.6575, 0.1453, 0.8477], ["O", 0.8408, 0.1638, 0.9611], ["O", 0.9709, 0.489, 0.9593], ["Sc", 0.3879, 0.5232, 0.6692], ["O", 0.6307, 0.0156, 0.8988], ["O", 0.3906, 0.6854, 0.639], ["O", 0.9209, 0.782, 0.9056], ["Si", 0.3874, 0.7464, 0.8497], ["O", 0.5775, 0.8539, 0.7462], ["O", 0.4875, 0.9616, 0.6364], ["O", 0.1709, 0.3817, 0.643], ["O", 0.2023, 0.0389, 0.6782], ["Si", 0.8521, 0.027, 0.9522], ["O", 0.5605, 0.6857, 0.9222], ["O", 0.8878, 0.2014, 0.7411], ["Sc", 0.7995, 0.7374, 0.7774], ["O", 0.556, 0.813, 0.8513], ["O", 0.0284, 0.2185, 0.8183], ["O", 0.6542, 0.8402, 0.641], ["Sc", 0.3624, 0.9899, 0.6683], ["O", 0.3139, 0.6259, 0.874], ["O", 0.4283, 0.6846, 0.9669], ["Si", 0.6124, 0.7653, 0.7233], ["O", 0.3513, 0.8695, 0.8581], ["Si", 0.5112, 0.8401, 0.6516], ["Sc", 0.3018, 0.7171, 0.7116], ["Sc", 0.5547, 0.8892, 0.9317], ["O", 0.662, 0.3181, 0.9598], ["O", 0.9678, 0.8076, 0.6821], ["Sc", 0.1723, 0.8082, 0.8331], ["O", 0.7697, 0.4156, 0.8433], ["O", 0.4524, 0.4523, 0.6355], ["O", 0.2166, 0.5513, 0.6836], ["Sc", 0.983, 0.657, 0.933], ["O", 0.1678, 0.8687, 0.6395], ["O", 0.386, 0.3252, 0.7436], ["Si", 0.6254, 0.2416, 0.7127], ["Si", 0.6499, 0.8809, 0.8224], ["O", 0.2817, 0.5283, 0.9249], ["O", 0.6544, 0.6676, 0.7439], ["O", 0.8112, 0.9725, 0.92], ["O", 0.7104, 0.8822, 0.9645], ["O", 0.9616, 0.4302, 0.6551], ["Sc", 0.3525, 0.1872, 0.8204], ["Sc", 0.7689, 0.7647, 0.9293], ["O", 0.4011, 0.1654, 0.6379], ["Si", 0.258, 0.6414, 0.9051], ["Sc", 0.9182, 0.5186, 0.8084], ["Sc", 0.4456, 0.7025, 0.7834], ["O", 0.802, 0.9901, 0.8373], ["O", 0.0747, 0.1159, 0.7202], ["Sc", 0.9772, 0.2895, 0.7815], ["O", 0.3528, 0.8004, 0.9176], ["O", 0.7821, 0.549, 0.7847], ["Sc", 0.7677, 0.7499, 0.6677], ["O", 0.1456, 0.8087, 0.9596], ["O", 0.6154, 0.1621, 0.7424], ["Si", 0.1386, 0.6552, 0.7662], ["O", 0.8035, 0.1723, 0.6402], ["O", 0.0308, 0.299, 0.694], ["O", 0.9725, 0.9376, 0.8053], ["O", 0.097, 0.6037, 0.9046], ["Sc", 0.5368, 0.4878, 0.72], ["O", 0.1779, 0.9731, 0.9079], ["O", 0.8266, 0.6742, 0.9591], ["O", 0.3403, 0.1461, 0.9611], ["Si", 0.6285, 0.268, 0.837], ["Sc", 0.5115, 0.3436, 0.6604], ["Si", 0.0907, 0.4137, 0.669], ["Sc", 0.0772, 0.8274, 0.7193], ["Si", 0.9301, 0.054, 0.8125], ["O", 0.2685, 0.9984, 0.8116], ["Sc", 0.8344, 0.0865, 0.8809], ["O", 0.331, 0.695, 0.8181], ["O", 0.4755, 0.8585, 0.6838], ["O", 0.8918, 0.2841, 0.8955], ["Si", 0.4275, 0.5821, 0.942], ["Si", 0.0766, 0.9203, 0.6592], ["O", 0.3024, 0.7119, 0.7581], ["Sc", 0.4998, 0.0564, 0.8762], ["O", 0.9902, 0.0358, 0.8811], ["O", 0.8493, 0.0582, 0.7837], ["O", 0.6123, 0.5569, 0.6805], ["O", 0.7264, 0.8475, 0.6998], ["Sc", 0.3051, 0.968, 0.9355], ["O", 0.826, 0.4827, 0.9115], ["O", 0.6571, 0.3928, 0.7256], ["O", 0.5791, 0.9399, 0.8001], ["Sc", 0.27, 0.1608, 0.7135], ["O", 0.0726, 0.867, 0.8579], ["O", 0.745, 0.2612, 0.6896], ["Si", 0.2891, 0.3456, 0.7672]]}, "definitions": "The barrier for holes is the channel's valence edge less the insulator's, and that for electrons is the insulator's conduction edge less the channel's. By our own rule, the glass's valence edge passes over one filled level for every 20 anions, which in oxides usually puts it 0.2 to 0.7 eV under the highest, and with nitrogen can put it further. Its conduction edge passes over up to as many empty levels that are spread over fewer than ten atoms.", "run_times": ["r²SCAN and HSE06 on the channel's crystal (4 atoms): 11 s on 16 vCPUs (Intel Xeon).", "melt, quench and vibrations of the glass with PET-MAD, 6 runs (108 atoms): 976 to 2,361 s each on 4 vCPUs (AMD EPYC, Intel Xeon).", "r²SCAN relaxation of the glass in the DFT code, 6 runs (108 atoms): 105 to 557 s each on 16 vCPUs (AMD EPYC, Intel Xeon).", "levels of the glass in the DFT code, once with HSE06 and twice with dielectric-dependent PBE0, 6 runs (108 atoms): 223 to 431 s each on 16 vCPUs (AMD EPYC).", "melt and quench of the insulator on the channel with PET-MAD, 10 runs (293 atoms): 768 to 1,494 s each on 16 vCPUs (AMD EPYC, Intel Xeon).", "r²SCAN relaxation of the stack in the DFT code, 10 runs (383 atoms): 377 to 1,167 s each on 16 vCPUs (AMD EPYC, Intel Xeon)."]}